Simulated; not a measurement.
{"formula": "AgMnOS", "space_group": "P4/nmm", "property": "magnetocrystalline anisotropy and orbital moments", "method": {"name": "r²SCAN with spin–orbit coupling, in the projected form, by second variation, summed by tetrahedra", "program": "dft", "known_error": "On 20 ferromagnetic metals in our tests, given their measured structures and orders, it had the measured easy direction for 16 and the anisotropy constant within a factor of two for 10, but another order can reverse its sign. r²SCAN has no unique form for spins that can tilt. On 60 random magnets with small cells, in the DFT code but with smearing, older PAW data and coarser k-meshes, the spin–orbit part in its multicollinear form, which we trust less, differed from the projected form's by a median of 21%, and had the other sign for 6. In the projected form, second variation came within 10% of self-consistent runs for 56 of the 58 of those that had both."}, "notes": ["These values belong to the calculated collinear order, which may well not be the real one, and another order would have others.", "The anisotropy is for 0 K, and includes the dipolar energy. We haven't tested the orbital moments against measurements.", "The remaining notes are on the crystal's structure and ground state.", "Without a U, r²SCAN can turn an insulating sulfide or selenide with moments into a metal, as r²SCAN did GaV₄S₈ in our tests, though most such metals had no gap in HSE06 either.", "r²SCAN can give a metal moments that are too large, or that the real one lacks, and can choose the wrong order."], "values": {"anisotropy_constant_MJ_per_m3": -0.27, "anisotropy_energy_meV_per_magnetic_atom": -0.11, "easy_plane_at_right_angles_to": "c", "direction_is_clear_of_the_k_point_error": true, "orbital_moments_μB": {"spins along c": {"Mn": -0.013, "O": 0.003}, "spins along a": {"Mn": -0.004, "O": 0.002}}}, "structure": {"origin_choice": 2, "cell": {"a": 3.721, "c": 9.369}, "sites": [["Ag", "2c", 0.25, 0.25, 0.3543], ["Mn", "2c", 0.25, 0.25, 0.9216], ["O", "2a", 0.75, 0.25, 0], ["S", "2c", 0.25, 0.25, 0.6671]], "relaxed_in": "r²SCAN", "starting_structure": "a calculated one from the Open Quantum Materials Database"}, "ground_state": {"method": "r²SCAN", "program": "dft", "energy_above_hull_meV_per_atom": 88, "magnetic_order": "antiferromagnetic"}, "notes_on_the_results": {"notes": ["In the calculated order, spins are parallel out to 8.03 Å, and opposed in 1/3 of the Mn–Mn pairs at 8.32 Å and in all at 9.37 Å. The real crystal's pattern can be another.", "Spin–orbit coupling is added to the collinear state by second variation. In r²SCAN the spin moments within atomic spheres are Mn ±3.61, O ±0.04 μB.", "The spins lie in the plane at right angles to c. Along c they cost 0.111 meV per magnetic atom more, so K = −0.273 MJ/m³, to within about 0.002 from the k-points and how they are summed.", "In meV per magnetic atom, the energy along a less that along c is made of +0.119 from spin–orbit coupling in second variation with smearing, +0.001 from removing the smearing and −0.230 from the dipolar fields between the atoms (without a sample's shape). Half the change in each element's spin–orbit energy is Ag −0.009, Mn +0.130, O +0.004, S −0.008. That splits what two elements cause together equally between them, and would add up to the first part if second order were exact.", "Orbital moments are means over a site's atoms, projected on orthogonalised (Löwdin) atomic orbitals, in second variation, and positive where parallel to the atom's spin.", "The dipolar part is summed over the spin density of the run without spin–orbit coupling. It leaves out each atom's field on itself, taking an atom to be all the points that lie nearest to it. With touching spheres as the atoms, it would be −0.220 meV per magnetic atom, in place of −0.230.", "In its projected form, r²SCAN sees the spin density only along the direction that is being tested, so a tilt of the spins away from that direction has no exchange field.", "The finest k-mesh has 1,296 points. The directions' energies are summed on it by tetrahedra, which have no smearing but converge more slowly with the k-mesh. The density, the spin and orbital moments and the elements' shares have a Gaussian smearing of 0.1 eV. The PAW data and the cutoff, of 594 eV, are the defaults of the DFT code."]}, "run_times": {"this_property": ["r²SCAN single point (16 atoms, 162 k-points, spin-polarised): 17 s on 4 vCPUs (Intel Xeon).", "NumPy and SciPy, dipolar sum over the spin density: 7 s on 4 vCPUs (Intel Xeon).", "r²SCAN single point with force-theorem magnetic anisotropy, continued from the converged state, 2 runs (16 atoms, 162 k-points, spin-polarised): 83 s and 3.9 min (1,296-point k-mesh for the non-self-consistent bands) on 4 vCPUs (Intel Xeon).", "Together these used 23 vCPU-minutes."]}}